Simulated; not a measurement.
{"formula": "LiH2PO2", "space_group": "C2/m", "property": "spin–orbit splittings at the band edges", "method": {"name": "r²SCAN with spin–orbit coupling", "program": "dft", "known_error": "In our tests on 11 semiconductors with no atom heavier than tellurium, r²SCAN's split-off energies were typically 5% under the measured ones (in Carrier and Wei, arXiv:cond-mat/0403409), while its gaps are usually too narrow, and its spin splittings have had only one test against measurement (Sakano et al., arXiv:1205.3005)."}, "notes": ["The bands, and so the gap, were made self-consistent with spin–orbit coupling, with no atom moved.", "The crystal has an inversion, which with time reversal keeps every level twofold, so no band's spins are split.", "Coordinates of k are in the reciprocal axes of the conventional cell.", "The remaining notes are on the crystal's structure and ground state.", "The gap in r²SCAN+rVV10 is typically 20 to 30% too narrow, by our tests."], "values": {"r²SCAN_gap_without_the_coupling_eV": 5.74, "r²SCAN_gap_with_the_coupling_eV": 5.74, "valence_top_at": "near k = (0.33, 0, 0.17)", "conduction_bottom_at": "zone-boundary point k = (1, 0, 0)", "valence_spin_splitting_meV": 0, "valence_spin_splitting_coefficient_α_eV_Å": 0, "conduction_spin_splitting_meV": 0, "conduction_spin_splitting_coefficient_α_eV_Å": 0}, "structure": {"cell": {"a": 9.424, "b": 5.246, "c": 6.294, "beta": 110.16}, "sites": [["Li", "4g", 0, 0.2502, 0], ["H", "8j", 0.1462, 0.2115, 0.5696], ["P", "4i", 0.1872, 0, 0.7172], ["O", "4i", 0.0892, 0, 0.8628], ["O", "4i", 0.3567, 0, 0.8311]], "relaxed_in": "r²SCAN+rVV10", "starting_structure": "a measured one from the Crystallography Open Database"}, "ground_state": {"method": "r²SCAN+rVV10", "program": "dft", "energy_above_hull_meV_per_atom": 55, "magnetic_order": "none"}, "notes_on_the_results": {"notes": ["Without the coupling, neither edge is a threefold level that lies clear of the other bands, so no split-off energy is given.", "The remaining notes are on the crystal's structure and ground state.", "Its volume ends 5% smaller than in the measured structure from which it began. The calculation leaves out thermal and zero-point expansion."]}, "run_times": {"this_property": ["r²SCAN single point, 2 runs (12 atoms): 6 s (72 k-points) and 10 s (280 k-points) on 4 vCPUs (AMD EPYC).", "r²SCAN single point with band energies (12 atoms, 72 k-points, bands at 115 k-points): 8 s on 16 vCPUs (AMD EPYC).", "r²SCAN single point with band energies, 3 runs (12 atoms, 72 k-points): from 6 s (bands at 22 k-points) to 7 s (bands at 23 k-points) on 4 vCPUs (AMD EPYC), summing to 19 s.", "r²SCAN+SOC single point with band energies (12 atoms, 72 k-points, with a search for the band edges over many further k-points): 6 s on 16 vCPUs (AMD EPYC).", "Together these used 6.1 vCPU-minutes."]}}